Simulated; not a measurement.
{"material": "I4/mmm TiGa₃(101) on P-6m2 WN(0001)", "family": "joints between two conductors", "design": {"substrate": "WN", "film": "TiGa3", "fit": 1}, "method": "One abrupt interface between two stoichiometric slabs in vacuum, at 0 K, with the film strained to the substrate. Indices are on the axes of each space group's standard setting. Each crystal was relaxed beforehand in r²SCAN+rVV10 in VASP. The learned potential PET-MAD ranked its faces and endings, and with D3 chose the arrangement, and but for magnetic metals and some other magnets set the film's thinning and inner displacements and each slab's far face, which DFT holds as they are. r²SCAN+rVV10 in our DFT code (PAW, 480 eV, dipole correction) relaxed up to 6 Å on each side of the interface, and the same atoms of each slab alone, for up to three pairs of endings. The values are those of the pair with the highest work of separation less the cost of its two cuts, which is the potential's less what the bare slabs gain in DFT.", "check_against_measurements": {"summary": "The works were compared with published values for 30 pairs. The 6 pairs of solid elements, whose values rest on estimated surface energies, were 0.27 J/m² off (root mean square), but the 24 of a metal on a carbide, nitride or boride, mostly measured as liquid drops and then raised by 28% (the median by which the solid metals' calculated surface energies exceed their liquids' measured surface tensions), were 1.3 J/m² too high on average, and their differences hardly beat predicting none (1.15 against 1.26 J/m²). The work functions of 41 faces, nearly all of elements, were 0.31 eV off, and 0.11 eV too low on average. Works between other compounds, and the distance, are unchecked. About a fifth of the library was added after this comparison: most of its magnets, ordered alloys and semimetals, every crystal of over 24 atoms, and those with Pr, Nd or a noble gas.", "properties": {"work of separation": {"bar": "missed, with an error in a change of 1.18 J/m², against a bar of 0.45 and 1.44 for predicting no change", "least_change_taken_as_resolved": "1.45 J/m²"}, "contact potential": {"bar": "missed, with an error in a change of 0.41 eV, against a bar of 0.30 and 0.82 for predicting no change", "least_change_taken_as_resolved": "0.45 eV"}}}, "warnings": ["Nothing tests how far the two crystals would react in time, or whether this interface could be grown. Other faces, endings or oxygen contents can give very different values."], "substrate": {"formula": "WN", "space_group": "P-6m2", "lattice_lengths_A": [2.845, 2.845, 2.888], "face": "(0001)", "cells_in_the_ending": 1, "outer_planes_before_relaxing": "W, N at 1.4 Å, W at 2.9 Å", "on_the_relaxed_bare_face": "each element's outermost atom lies at a depth of 0.0 Å for W and 1.4 Å for N", "bare_work_function_eV": 5.28}, "film": {"formula": "TiGa3", "space_group": "I4/mmm", "lattice_lengths_A": [3.751, 3.751, 8.709], "face": "(101)", "cells_in_the_ending": 1, "outer_planes_before_relaxing": "Ga, Ti at 0.9 Å, Ga at 1.7 Å, Ga at 2.6 Å", "on_the_relaxed_bare_face": "each element's outermost atom lies at a depth of 0.0 Å for Ga and 0.8 Å for Ti", "note": "The lattice lengths are the unstrained crystal's, and the bare levels the strained film's.", "bare_work_function_eV": 4.53}, "fit": "2 cells of TiGa₃(101) on 5 of WN(0001), with [11-1] along [1-100], in 35.0 Å² and 72 atoms; the film is strained by +2.3% and −3.7% in the plane and +0.6% along its normal", "values": {"work_of_separation_J_per_m2": 4.71, "shortest_distance_across_A": 2.52, "contact_potential_eV": -0.76}, "standard_errors": {}, "definitions": {"work_of_separation_J_per_m2": "The energy to part the interface into two relaxed slabs, with the film still strained.", "shortest_distance_across_A": "The shortest distance between an atom of the substrate and one of the film.", "contact_potential_eV": "The film's work function less the substrate's, on the bare faces that join."}, "search": ["the learned potential PET-MAD, with D3's dispersion, relaxed 64 placings of 4 pairs of endings, and has a work of separation of 4.43 J/m² for this one", "WN ends, before relaxing and in one cell of its face, in W, N at 1.4 Å, W at 2.9 Å", "TiGa₃ ends, before relaxing and in one cell of its face, in Ga, Ti at 0.9 Å, Ga at 1.7 Å, Ga at 2.6 Å"], "other_endings": ["in the same DFT with TiGa₃ ending in Ga, Ga at 0.9 Å, Ti at 1.7 Å, Ga at 2.6 Å, which ranks 0.91 J/m² behind: contact potential −0.89 eV and work of separation 3.81 J/m², with a bare work function of 4.39 eV for TiGa₃ and Ga–W nearest across (its joined cell's furthest atom, of Ga, moved 1.02 Å)", "in the same DFT with WN ending in N, W at 1.4 Å, N at 2.9 Å, which ranks 1.31 J/m² behind: contact potential −2.60 eV and work of separation 3.43 J/m², with a bare work function of 7.13 eV for WN and Ga–N nearest across (its joined cell's furthest atom, of Ti, moved 0.58 Å)"], "bonding": "shortest distance across 2.52 Å (Ga–W, the film's atom first); contacts within 1.17 times their covalent radii and 0.7 Å of both atoms' shortest: Ga–W 17.1 per nm² at 2.52–2.94 Å, Ti–W 14.3 per nm² at 2.75–3.44 Å", "structure": {"cell_A": [[0.0, 4.927, 0.0], [-7.112, -2.464, 0.0], [0.0, 0.0, 38.4]], "symbols": "N W N W N W N W N W N W N W N W N W N W N W N W N W N W N W N W N W N W N W N W Ga Ga Ti Ga Ga Ga Ti Ga Ga Ga Ti Ga Ga Ga Ti Ga Ga Ga Ti Ga Ga Ga Ti Ga Ga Ga Ti Ga Ga Ga Ti Ga", "substrate_atoms": 40, "positions_from_the_learned_potential_A": [[-5.68, 1.65, 6.99], [-5.68, 0.0, 8.12], [-5.69, 1.64, 9.66], [-5.69, 0.0, 11.03], [-5.69, 1.64, 12.44], [-5.68, -0.01, 13.89], [-5.7, 1.64, 15.23], [-5.74, 0.02, 16.72], [-2.84, 1.65, 6.99], [-2.84, 0.0, 8.12], [-2.84, 1.64, 9.66], [-2.84, 0.0, 11.03], [-2.85, 1.64, 12.46], [-2.86, -0.0, 13.92], [-2.87, 1.64, 15.33], [-2.75, 0.02, 16.79], [-4.26, -0.82, 6.99], [-4.26, 2.47, 8.12], [-4.26, -0.82, 9.66], [-4.27, 2.47, 11.03], [-4.26, -0.82, 12.46], [-4.27, 2.47, 13.92], [-4.25, -0.82, 15.35], [-4.27, 2.51, 16.85], [-7.11, -0.82, 6.99], [-7.11, -2.46, 8.12], [-7.11, -0.82, 9.66], [-7.11, -2.46, 11.03], [-0.0, 1.65, 12.44], [-0.01, 4.92, 13.86], [-7.11, -0.83, 15.24], [-7.06, -2.44, 16.69], [-1.42, 4.11, 6.99], [-1.42, 2.47, 8.12], [-1.42, 4.11, 9.66], [-1.42, 2.47, 11.03], [-1.43, 4.1, 12.44], [-1.44, 2.45, 13.89], [-1.43, 4.09, 15.26], [-1.42, 2.41, 16.74], [-2.67, 3.27, 31.41], [-3.89, 0.44, 30.78], [-1.39, 1.47, 29.86], [-2.4, 3.9, 28.9], [-3.45, 1.39, 28.11], [-4.49, -1.11, 27.23], [-1.95, 0.08, 26.38], [-2.96, 2.51, 25.52], [-4.0, 0.03, 24.65], [-1.49, 1.23, 23.79], [-2.51, 3.64, 22.92], [-3.5, 1.14, 22.09], [-4.55, -1.42, 21.17], [-2.05, -0.11, 20.34], [-6.63, -1.38, 19.26], [-4.24, -0.34, 18.8], [-6.22, -0.43, 31.41], [-0.33, 4.14, 30.78], [-4.94, 2.7, 29.86], [-5.96, 0.21, 28.9], [-7.0, -2.3, 28.11], [-0.93, 2.58, 27.23], [-5.5, 1.32, 26.38], [-6.52, -1.18, 25.52], [-0.45, 3.72, 24.65], [-5.05, 2.45, 23.8], [-6.05, -0.07, 22.92], [-7.07, 2.39, 22.11], [-1.0, 2.35, 21.16], [-5.58, 1.12, 20.41], [-2.94, 2.26, 19.23], [-0.45, 3.58, 18.78]], "relaxed_positions_A": [[-5.68, 1.65, 6.99], [-5.68, 0.0, 8.12], [-5.69, 1.64, 9.66], [-5.69, 0.0, 11.03], [-5.69, 1.65, 12.46], [-5.69, 0.0, 13.9], [-5.7, 1.65, 15.26], [-5.73, -0.0, 16.74], [-2.84, 1.65, 6.99], [-2.84, 0.0, 8.12], [-2.84, 1.64, 9.66], [-2.84, 0.0, 11.03], [-2.85, 1.64, 12.46], [-2.86, 0.01, 13.92], [-2.89, 1.65, 15.33], [-2.8, 0.03, 16.77], [-4.26, -0.82, 6.99], [-4.26, 2.47, 8.12], [-4.26, -0.82, 9.66], [-4.27, 2.47, 11.03], [-4.27, -0.81, 12.48], [-4.28, 2.47, 13.93], [-4.28, -0.83, 15.35], [-4.28, 2.51, 16.9], [-7.11, -0.82, 6.99], [-7.11, -2.46, 8.12], [-7.11, -0.82, 9.66], [-7.11, -2.46, 11.03], [-0.0, 1.65, 12.47], [-0.01, 4.92, 13.88], [-7.13, -0.83, 15.26], [-7.09, -2.46, 16.73], [-1.42, 4.11, 6.99], [-1.42, 2.47, 8.12], [-1.42, 4.11, 9.66], [-1.42, 2.47, 11.03], [-1.44, 4.11, 12.47], [-1.45, 2.45, 13.9], [-1.45, 4.09, 15.28], [-1.44, 2.44, 16.76], [-2.66, 3.26, 31.46], [-3.88, 0.43, 30.82], [-1.38, 1.46, 29.91], [-2.39, 3.89, 28.94], [-3.44, 1.38, 28.16], [-4.48, -1.13, 27.28], [-1.94, 0.07, 26.43], [-2.95, 2.5, 25.56], [-3.99, 0.01, 24.69], [-1.48, 1.22, 23.83], [-2.49, 3.64, 22.94], [-3.46, 1.16, 22.11], [-4.53, -1.37, 21.18], [-2.02, -0.1, 20.33], [-6.57, -1.42, 19.27], [-4.21, -0.26, 18.84], [-6.21, -0.44, 31.46], [-0.32, 4.12, 30.82], [-4.93, 2.69, 29.91], [-5.95, 0.2, 28.94], [-6.99, -2.31, 28.16], [-0.92, 2.57, 27.28], [-5.49, 1.3, 26.43], [-6.51, -1.19, 25.56], [-0.44, 3.71, 24.69], [-5.03, 2.44, 23.83], [-6.04, -0.05, 22.96], [-7.05, 2.39, 22.16], [-0.96, 2.33, 21.17], [-5.56, 1.16, 20.44], [-2.93, 2.29, 19.28], [-0.4, 3.52, 18.82]], "largest_force_eV_per_A": 0.037}, "run_times": ["structure search with the learned potential PET-MAD and D3 (72 atoms): 93 s on 16 vCPUs (AMD EPYC).", "r²SCAN+rVV10 relaxation of a slab in our DFT code, 7 runs (32 to 72 atoms): 44 to 209 s each on 16 vCPUs (Intel Xeon).", "r²SCAN+rVV10 single point of a slab in our DFT code, 7 runs (32 to 72 atoms): 41 to 166 s each on 16 vCPUs (AMD EPYC, Intel Xeon)."]}